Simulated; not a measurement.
{"material": "amorphous Pr₀.₈Zr₀.₂O₁.₆ on 4H-SiC", "family": "amorphous insulators on GaN and silicon carbide", "design": {"channel": "4H-SiC", "host": "Pr", "guest": "Zr", "share": 0.2, "nitrogen": 0}, "what": "one cell of amorphous Pr₀.₈Zr₀.₂O₁.₆", "formula": "Pr28Zr7O56", "method": "Quenched from the melt with the learned potential PET-MAD, which also gave the vibrations, and relaxed with its cell in r²SCAN (our DFT code). The gap with vibrations is from one snapshot, so its difference from the gap at rest is noisy. A gap is at Γ. It passes over one filled level for every 20 anions, and up to as many empty ones that are spread over fewer than ten atoms. The optical permittivity is from r²SCAN in VASP.", "check_against_measurements": {"summary": "Barriers for holes were compared with 18 photoemission values from three groups, mostly of simple oxides on GaN. A change of insulator within one group's values was 0.63 eV off, against 1.03 eV for predicting no change, but among the metal oxides alone it was hardly better than predicting no change. Barriers for electrons failed the same check (1.6 eV off, no better than no change), and oxynitrides, the interface's own dipole and the other properties are unchecked.", "properties": {"barrier for holes": {"bar": "missed, with an error in a change of 0.63 eV, where 0.5 was allowed and predicting no change gives 1.03", "least_change_taken_as_resolved": "0.65 eV"}}, "failed": {"barrier for electrons": "an error in a change of 1.63 eV, against a bar of 0.50 and 1.60 for predicting no change"}}, "known_limit": "Against 12 measured cases on GaN and SiC, ten of this method's conduction edges were within about 0.8 eV, as often high as low. MgO's was about 3 eV too low, and that of an oxide of Al and Ti 1.5 eV too high. So a change in the barrier for electrons between insulators was no better than predicting none. Where our DFT code holds a lanthanide's 4f shell in the core, it uses pslibrary's PAW files with an added f projector. That projector was set by agreement with VASP, so a repeat in VASP isn't wholly independent.", "caveats": ["The learned potential treated Pr as La. DFT has Pr with its 4f shell in the core, so the edges leave out any 4f levels.", "By our own rule, a cell is partly crystallised if its cations' strongest Bragg peak is over half a perfect crystal's. Glassy ones have 0.15 to 0.4 of it, and some lie between.", "The hybrid's gaps of these glasses can miss those of real films by about 2 eV either way. Silica's is 9.9 eV against a measured 8.9 (Afanas'ev and Stesmans, 2000), and MgO's barriers on GaN are 2.3 eV for holes and 0.1 for electrons, against a measured 1.2 and 2.8 (Supardan and colleagues, 2019)."], "quench_ps": 14.1, "partly_crystallised": false, "density_g_cm3": 6.221, "optical_permittivity_zz": 4.28, "gap_ev": {"r2scan": 4.038, "hse06": 5.012, "dielectric_dependent_pbe0": 5.615, "dielectric_dependent_pbe0_with_vibrations": 5.263}, "cations": {"Pr": {"anions_around": 6.536, "median_bond_angstrom": 2.445}, "Zr": {"anions_around": 5.571, "median_bond_angstrom": 2.073}}, "largest_force_left_ev_angstrom": 0.049, "structure_from_learned_potential": {"lattice_angstrom": [[11.402, 0.0, 0.0], [0.0, 11.402, 0.0], [0.0, 0.0, 11.402]], "sites_fractional": [["Pr", 0.8999, 0.352, 0.7652], ["O", 0.8276, 0.3842, 0.3479], ["O", 0.9824, 0.7194, 0.9394], ["Pr", 0.4002, 0.0644, 0.9743], ["Zr", 0.5556, 0.2138, 0.7307], ["O", 0.4728, 0.7769, 0.9568], ["Pr", 0.4145, 0.7091, 0.4286], ["O", 0.0116, 0.8783, 0.7107], ["O", 0.2625, 0.457, 0.0908], ["O", 0.5767, 0.3775, 0.3778], ["O", 0.6856, 0.1182, 0.3239], ["Pr", 0.8832, 0.0454, 0.2804], ["O", 0.9156, 0.7068, 0.5458], ["O", 0.0397, 0.1816, 0.2021], ["Zr", 0.1944, 0.8856, 0.227], ["Pr", 0.3676, 0.0434, 0.4308], ["O", 0.7856, 0.4437, 0.6038], ["Pr", 0.7313, 0.1005, 0.9546], ["Pr", 0.8827, 0.0318, 0.6617], ["O", 0.7794, 0.8645, 0.3014], ["O", 0.9546, 0.3784, 0.9588], ["Pr", 0.5712, 0.2461, 0.2037], ["O", 0.7651, 0.8898, 0.574], ["O", 0.5168, 0.8963, 0.4427], ["O", 0.7141, 0.6177, 0.8437], ["O", 0.908, 0.1359, 0.4803], ["O", 0.3004, 0.0304, 0.2238], ["Pr", 0.3783, 0.6554, 0.7895], ["Pr", 0.6145, 0.5369, 0.6505], ["Pr", 0.9202, 0.376, 0.1649], ["Pr", 0.9318, 0.5118, 0.4691], ["Zr", 0.6412, 0.773, 0.9031], ["O", 0.4653, 0.4974, 0.9048], ["O", 0.1083, 0.3904, 0.3141], ["Pr", 0.2517, 0.1646, 0.7052], ["O", 0.4025, 0.2435, 0.8255], ["O", 0.2363, 0.4447, 0.8198], ["Pr", 0.6601, 0.5413, 0.2851], ["Pr", 0.8866, 0.7231, 0.1397], ["Pr", 0.1467, 0.8401, 0.8706], ["O", 0.5733, 0.0528, 0.0907], ["O", 0.5487, 0.4689, 0.1342], ["O", 0.2683, 0.3256, 0.5522], ["Pr", 0.5809, 0.9363, 0.6502], ["O", 0.1815, 0.0667, 0.5362], ["O", 0.7362, 0.2767, 0.0854], ["O", 0.6819, 0.299, 0.8263], ["O", 0.6911, 0.1257, 0.6426], ["Pr", 0.6724, 0.4497, 0.9769], ["Pr", 0.2431, 0.2591, 0.1908], ["O", 0.0288, 0.3514, 0.5935], ["O", 0.6998, 0.7856, 0.0688], ["O", 0.5487, 0.7463, 0.7244], ["O", 0.2482, 0.6782, 0.9403], ["O", 0.5541, 0.062, 0.8384], ["O", 0.0436, 0.8936, 0.3131], ["Pr", 0.7208, 0.2576, 0.477], ["Zr", 0.1771, 0.553, 0.279], ["Pr", 0.4068, 0.6259, 0.0957], ["Pr", 0.1806, 0.5016, 0.6326], ["O", 0.3794, 0.2425, 0.3482], ["O", 0.9213, 0.1445, 0.8299], ["O", 0.8718, 0.0261, 0.0791], ["O", 0.5396, 0.339, 0.6016], ["O", 0.3472, 0.5087, 0.3426], ["O", 0.0035, 0.5401, 0.7508], ["O", 0.4097, 0.5445, 0.5788], ["O", 0.4342, 0.1019, 0.6227], ["O", 0.5178, 0.7088, 0.2539], ["O", 0.7397, 0.8946, 0.8238], ["Pr", 0.889, 0.7127, 0.7557], ["Pr", 0.1077, 0.8223, 0.5244], ["Pr", 0.0863, 0.2283, 0.448], ["Zr", 0.4129, 0.3847, 0.4617], ["O", 0.1374, 0.9264, 0.0625], ["O", 0.2712, 0.8591, 0.4057], ["O", 0.84, 0.6411, 0.3338], ["O", 0.2522, 0.7126, 0.2161], ["O", 0.2189, 0.722, 0.6723], ["O", 0.2492, 0.0137, 0.8364], ["Pr", 0.0446, 0.109, 0.9996], ["Pr", 0.5982, 0.9011, 0.2234], ["O", 0.2083, 0.2311, 0.9822], ["Pr", 0.0918, 0.5381, 0.9548], ["O", 0.039, 0.5682, 0.1637], ["Zr", 0.3436, 0.3675, 0.9429], ["Zr", 0.7749, 0.7659, 0.4498], ["O", 0.1279, 0.6136, 0.4377], ["O", 0.4188, 0.2515, 0.0681], ["O", 0.6393, 0.6548, 0.4808], ["O", 0.7924, 0.5399, 0.1181]]}, "structure_after_r2scan": {"lattice_angstrom": [[11.682, -0.018, 0.067], [-0.018, 11.032, 0.386], [0.067, 0.386, 11.363]], "sites_fractional": [["Pr", 0.8917, 0.3614, 0.7724], ["O", 0.8109, 0.386, 0.3425], ["O", 0.9767, 0.7139, 0.9378], ["Pr", 0.3839, 0.068, 0.0032], ["Zr", 0.5625, 0.1922, 0.7399], ["O", 0.4721, 0.7692, 0.9568], ["Pr", 0.3913, 0.7059, 0.4105], ["O", 0.0168, 0.8791, 0.7138], ["O", 0.2623, 0.4559, 0.0803], ["O", 0.5704, 0.3888, 0.3834], ["O", 0.6737, 0.1085, 0.3355], ["Pr", 0.8784, 0.0474, 0.3058], ["O", 0.9267, 0.6926, 0.5531], ["O", 0.0436, 0.1868, 0.2239], ["Zr", 0.1753, 0.8921, 0.2331], ["Pr", 0.3605, 0.0391, 0.4285], ["O", 0.7829, 0.4171, 0.5938], ["Pr", 0.7288, 0.1119, 0.9836], ["Pr", 0.8786, 0.0292, 0.6753], ["O", 0.7866, 0.8574, 0.2741], ["O", 0.9764, 0.3533, 0.9761], ["Pr", 0.5641, 0.2569, 0.2131], ["O", 0.7945, 0.9191, 0.511], ["O", 0.502, 0.891, 0.4248], ["O", 0.7503, 0.5452, 0.8005], ["O", 0.9054, 0.1515, 0.4904], ["O", 0.2864, 0.0358, 0.208], ["Pr", 0.38, 0.6627, 0.79], ["Pr", 0.622, 0.5277, 0.6424], ["Pr", 0.9163, 0.3933, 0.1702], ["Pr", 0.9299, 0.4935, 0.4679], ["Zr", 0.6142, 0.847, 0.8856], ["O", 0.4702, 0.4966, 0.9017], ["O", 0.085, 0.3986, 0.3267], ["Pr", 0.2769, 0.1409, 0.7019], ["O", 0.4109, 0.2259, 0.8349], ["O", 0.2505, 0.4587, 0.818], ["Pr", 0.6662, 0.5535, 0.2808], ["Pr", 0.8859, 0.7426, 0.1209], ["Pr", 0.1334, 0.8469, 0.8862], ["O", 0.5615, 0.0664, 0.107], ["O", 0.5488, 0.4767, 0.1407], ["O", 0.269, 0.3199, 0.5594], ["Pr", 0.6069, 0.9206, 0.5963], ["O", 0.1866, 0.0544, 0.5416], ["O", 0.7303, 0.2881, 0.0917], ["O", 0.6728, 0.2815, 0.8381], ["O", 0.6883, 0.1115, 0.6473], ["Pr", 0.6641, 0.4556, 0.9744], ["Pr", 0.2404, 0.2683, 0.1954], ["O", 0.0287, 0.3491, 0.6053], ["O", 0.7077, 0.8446, 0.0301], ["O", 0.5554, 0.7532, 0.7262], ["O", 0.2472, 0.6877, 0.9375], ["O", 0.5655, 0.0226, 0.8596], ["O", 0.0317, 0.894, 0.3343], ["Pr", 0.7111, 0.2548, 0.4795], ["Zr", 0.1638, 0.5611, 0.282], ["Pr", 0.403, 0.6226, 0.0986], ["Pr", 0.1777, 0.5, 0.6334], ["O", 0.3788, 0.241, 0.3499], ["O", 0.9096, 0.145, 0.8397], ["O", 0.8711, 0.0513, 0.1033], ["O", 0.5371, 0.3244, 0.6096], ["O", 0.3288, 0.5021, 0.3349], ["O", 0.015, 0.5336, 0.7602], ["O", 0.4197, 0.5442, 0.5604], ["O", 0.4454, 0.0732, 0.6208], ["O", 0.5169, 0.7093, 0.2487], ["O", 0.7536, 0.8752, 0.7672], ["Pr", 0.8842, 0.7031, 0.7616], ["Pr", 0.1067, 0.8236, 0.5353], ["Pr", 0.0855, 0.2243, 0.461], ["Zr", 0.4104, 0.3858, 0.4652], ["O", 0.0977, 0.9186, 0.0745], ["O", 0.2596, 0.8625, 0.4009], ["O", 0.8635, 0.6362, 0.3193], ["O", 0.251, 0.7227, 0.2178], ["O", 0.2344, 0.7119, 0.654], ["O", 0.2547, 0.0079, 0.8589], ["Pr", 0.0328, 0.1365, 0.0111], ["Pr", 0.6039, 0.908, 0.2348], ["O", 0.2205, 0.2232, 0.9938], ["Pr", 0.0997, 0.534, 0.952], ["O", 0.0412, 0.5759, 0.1532], ["Zr", 0.348, 0.3637, 0.938], ["Zr", 0.8126, 0.7614, 0.4347], ["O", 0.1247, 0.6152, 0.4392], ["O", 0.4181, 0.2609, 0.0791], ["O", 0.6704, 0.668, 0.4801], ["O", 0.7863, 0.5581, 0.1037]]}, "run_times": ["r²SCAN and HSE06 on the channel's crystal in our DFT code (8 atoms): 8 s on 16 vCPUs (Intel Xeon).", "melt, quench and vibrations of the glass with PET-MAD, 6 runs (91 atoms): 1,418 to 2,698 s each on 4 vCPUs (AMD EPYC).", "r²SCAN relaxation of the glass in our DFT code, 6 runs (91 atoms): 192 to 502 s each on 16 vCPUs (AMD EPYC, Intel Xeon).", "levels of the glass in our DFT code, once with HSE06 and twice with dielectric-dependent PBE0, 6 runs (91 atoms): 203 to 387 s each on 16 vCPUs (AMD EPYC, Intel Xeon).", "melt and quench of the insulator on the channel with PET-MAD, 10 runs (271 atoms): 1,052 to 3,157 s each on 16 vCPUs (AMD EPYC).", "r²SCAN relaxation of the stack in our DFT code, 10 runs (367 atoms): 281 to 550 s each on 16 vCPUs (AMD EPYC, Intel Xeon)."]}